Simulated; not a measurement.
{"property": "hyperfine couplings of a paramagnetic defect, as ESR and ENDOR would see them", "host": "polar orthorhombic HfO₂", "formula": "HfO2", "defect": "Sc on a site of Hf next to Si on a site of Hf", "symbol": "Sc_Hf–Si_Hf", "charge": -2, "spin_S": "1/2", "method": "Every coupling is calculated by DFT, and not measured, in the plane-wave PAW program VASP 6.6.1 (a patched build), with the tensors as in Szász, Hornos, Marsman and Gali (Phys. Rev. B 88, 075202). Each is under its method's name: the screened hybrid HSE06; DD-PBE0, an unscreened hybrid with a share of 1/ε∞ = 0.212 of exact exchange (with ε∞ from r²SCAN in our DFT code); the meta-GGA r²SCAN; or the GGA PBEsol. With less exact exchange a trapped carrier tends to spread further. The cell has 144 sites, on r²SCAN's lattice from our DFT code, with the Γ point alone, a cutoff of 400 eV and the PAW files Hf_sv, O, Sc_sv and Si_GW. The starting structure and the spin came from an earlier search over sites, shapes and spins, in r²SCAN and HSE06 in our DFT code. HSE06 relaxed it at that spin, aiming at forces under 0.05 eV/Å. Each method was then made self-consistent at that one structure and spin, from HSE06's orbitals. The contact term includes VASP's perturbative term for the core's polarisation at O and Sc, which VASP finds with a GGA's potential in every method. It leaves out the frozen core's polarisation at Hf and Si. No quadrupole coupling is given for Hf, as the field gradient there depends too much on the PAW file or on spin–orbit coupling. The calculation is scalar-relativistic, with no spin–orbit coupling, and so has no g shift and no orbital term. It has no vibrations either. Nuclear spins, moments and abundances are from EasySpin's table, after Stone (IAEA INDC(NDS)-0658 and 0650).", "lab_check": "For nuclei other than transition-metal guests' own, the method passed its check against 73 measured couplings of 45 centres: HSE06's median error in a coupling's size was 7%, with 65 within 30%. DD-PBE0's was 7%, r²SCAN's 10% and PBEsol's 19%. HSE06's median error in 16 measured quadrupole couplings' sizes was 8%, and 58 of 71 centres had the point group of their source's model. Signs weren't checked, and many of the measured values were read from abstracts or from others' tables. Another 8 measured centres have no finished calculation.", "known_error": "In tests in HSE06 on a few centres, the largest coupling of the atom with the most spin changed by up to 7% in a cell twice as large (5 centres, in SiC, AlN, Si₃N₄ and HfO₂), by up to 3% with a higher cutoff and finer grids (9 centres), and by under 1% when relaxed further (10). In the first two of those tests, weaker couplings changed by up to 11% and 6%. All of those were at the Γ point. For five more centres in smaller cells of InGaZnO₄, In₂O₃ and ZnO, three of them at a mean-value point, the higher cutoff and finer grids changed none by over 4%. In narrower gaps the spin reaches further, and the errors are larger: for Se⁺ in Si, in PBEsol, 512 sites on a mesh changed the nearest Si's coupling by about 20%, and a weaker one by over a factor of two. Each PAW file was tested on a few small radicals or free ions, against all-electron X2C in PySCF in the same functional, with the coupling's operator by our own code. Each isotope below has VASP's error in a for the worst test with s-like spin, and for the worst with pure p or d spin, whose a comes from polarisation alone, where there was such a test. Those errors are percentages of the all-electron HSE06 value, and a positive one lies on the side away from zero. With p or d spin, much of r²SCAN's and PBEsol's difference from HSE06 in a is this error in the core's treatment, so b and the atoms' spins compare the functionals more fairly. The field gradients weren't tested in that way. Quadrupole couplings of B, Zn, Ga, Ge and In may be somewhat off. Searching 61 defects again, with three times the random moves, found a lower state at 7 of their 183 stable charges (4%).", "definitions": "Couplings are for H = S·A·I, with the state's whole spin S, and include the sign of the isotope's magnetic moment. The isotropic part a is the contact term. The axial part b is half of the dipolar principal value of largest size, so an axial tensor has a + 2b along its axis and a − b across it. At g = 2, 28.0 MHz splits a line by 1 mT. Vzz is the electric field gradient's principal value of largest size, and η is |Vxx − Vyy|/|Vzz|. In the methods other than HSE06, b and Vzz are from the principal values whose axes lie nearest to HSE06's. An atom's spin is the net spin, in electrons, of all the space that is nearer to it than to any other atom, so a vacancy's is shared among its neighbours. The parts by angular momentum are those within its PAW sphere, which misses much of a diffuse orbital and can take in some of a neighbour's. Places are in Å from the defect's middle. They and the axes are in the Cartesian frame of the primitive cell below. A small v is a vacancy.", "notes": ["In the search for starts this host's cell held electrons even around isovalent Zr, so a weakly held electron may be partly the host's own."], "structure_in_HSE06": {"in_words": "One Sc lies on a 7-fold site of Hf, with 7 O at 2.13 to 2.35 Å. One Si lies 0.64 Å from a 7-fold site of Hf, with 3 O at 1.68 to 1.70 Å. Those two atoms are 3.25 Å apart.", "atoms_as_element_x_y_z_spin": ["Sc -1.22 1.07 -0.02 0.01", "Si 1.22 -1.07 0.02 0.60", "O 2.23 0.10 -0.66 0.07", "O -0.23 -0.68 -0.74 0.05", "O 0.92 -0.60 1.62 0.04", "O -2.93 0.03 -0.79 0.00", "O 0.24 2.04 1.20 0.00", "O -1.72 0.01 1.78 0.00", "O -2.26 2.44 -1.35 0.00", "O -2.41 2.42 1.21 0.00", "O 0.43 2.06 -1.37 0.00", "O 0.16 -3.06 1.26 0.03", "O 2.96 -2.66 1.24 0.05", "O 0.21 -3.22 -1.46 0.04"]}, "spin_on_all_atoms_by_element": {"HSE06": {"Hf": 0.04, "O": 0.35, "Sc": 0.01, "Si": 0.6}, "DD-PBE0": {"Hf": 0.04, "O": 0.35, "Sc": 0.01, "Si": 0.6}, "r²SCAN": {"Hf": 0.05, "O": 0.34, "Sc": 0.01, "Si": 0.6}, "PBEsol": {"Hf": 0.07, "O": 0.36, "Sc": 0.01, "Si": 0.56}}, "isotopes": {"²⁹Si": {"I": "1/2", "γ/2π_MHz/T": -8.465, "natural_abundance_percent": 4.6832, "tests_on_radicals": {"with s-like spin": {"all_electron_a_in_HSE06_MHz": -416, "VASP's_error_percent": {"HSE06": 1, "r²SCAN": -5, "PBEsol": 2}}, "with pure p spin": {"all_electron_a_in_HSE06_MHz": -145, "VASP's_error_percent": {"HSE06": 3, "r²SCAN": -15, "PBEsol": 8}}, "VASP's_error_in_b_in_HSE06_percent": -1}}, "⁴⁵Sc": {"I": "7/2", "γ/2π_MHz/T": 10.359, "Q_barn": -0.22, "natural_abundance_percent": 100.0, "tests_on_radicals": {"with pure d spin": {"all_electron_a_in_HSE06_MHz": -230, "VASP's_error_percent": {"HSE06": 3, "r²SCAN": -24, "PBEsol": 4}}, "with s-like spin": {"all_electron_a_in_HSE06_MHz": 1569, "VASP's_error_percent": {"HSE06": -4, "r²SCAN": 1, "PBEsol": -4}}, "VASP's_error_in_b_in_HSE06_percent": 13}}, "¹⁷O": {"I": "5/2", "γ/2π_MHz/T": -5.774, "Q_barn": -0.0256, "natural_abundance_percent": 0.038, "tests_on_radicals": {"with s-like spin": {"all_electron_a_in_HSE06_MHz": -275, "VASP's_error_percent": {"HSE06": 3, "r²SCAN": 15, "PBEsol": 6}}, "with pure p spin": {"all_electron_a_in_HSE06_MHz": -58.8, "VASP's_error_percent": {"HSE06": 5, "r²SCAN": 69, "PBEsol": 19}}, "VASP's_error_in_b_in_HSE06_percent": 2}}, "¹⁷⁷Hf": {"I": "7/2", "γ/2π_MHz/T": 1.728, "Q_barn": 3.37, "natural_abundance_percent": 18.6, "tests_on_radicals": {"with pure d spin": "none", "with s-like spin": {"all_electron_a_in_HSE06_MHz": 511, "VASP's_error_percent": {"HSE06": 10, "r²SCAN": 10, "PBEsol": 12}}, "VASP's_error_in_b_in_HSE06_percent": -7}}}, "about_the_shells": "No symmetry was imposed on the runs. The approximate point group has those of the crystal's operations that keep the nearby atoms within 0.07 Å (0.2 Å in a flexible network, if its bonds match), and the main spins and their couplings within 15%, in HSE06 or on a mesh if one was run. Spins and tensors are averaged over it, since the supercell and its k-point often have less symmetry than the defect. Where they split like nuclei by more than that, the group found is too low. A shell is the nuclei of one element that lie about as far from the defect's middle and whose principal values match within about 5% of the largest, by symmetry or by chance. Its values are their mean, and its place, neighbours and axis are those of one of them. Only the defect's own atoms, those with the most spin and the most strongly coupled are given, and none that lies nearly as close to the defect's image in the next cell. The values are for one frozen structure, whose spin can be gathered on fewer atoms than ESR finds. A real centre that hops or tunnels between like distortions shows their average, and one on another of the host's sites may differ.", "approximate_point_group": "C1", "shells": [{"nucleus": "²⁹Si", "count": 1, "role": "the defect's own and the one with the most spin in HSE06", "place_Å": "1.22 -1.07 0.02", "neighbours": "3 O at 1.68 to 1.70 Å", "spin_on_each_atom": {"HSE06": 0.604, "DD-PBE0": 0.599, "r²SCAN": 0.602, "PBEsol": 0.555}, "spin_in_its_sphere_in_HSE06": {"s": 0.18, "p": 0.171, "d": 0.008}, "isotropic_a_MHz": {"HSE06": -1690, "DD-PBE0": -1679, "r²SCAN": -1676, "PBEsol": -1561}, "axial_b_MHz": {"HSE06": -59.4, "DD-PBE0": -58.8, "r²SCAN": -58.6, "PBEsol": -52.7}, "principal_values_in_HSE06_MHz": [-1809, -1631, -1630], "axis_of_b_in_HSE06": "-0.32 0.94 0.14"}, {"nucleus": "⁴⁵Sc", "count": 1, "role": "the defect's own", "place_Å": "-1.22 1.07 -0.02", "from_the_nearest_atom_with_the_most_spin_Å": 3.25, "neighbours": "7 O at 2.13 to 2.35 Å", "spin_on_each_atom": {"HSE06": 0.007, "DD-PBE0": 0.008, "r²SCAN": 0.009, "PBEsol": 0.011}, "spin_in_its_sphere_in_HSE06": {"s": 0.001, "p": 0.001, "d": 0.007}, "isotropic_a_MHz": {"HSE06": 6.28, "DD-PBE0": 6.29, "r²SCAN": 6.93, "PBEsol": 5.54}, "core's_part_of_a_in_HSE06_MHz": -1.27, "axial_b_MHz": {"HSE06": 1.23, "DD-PBE0": 1.27, "r²SCAN": 1.3, "PBEsol": 1.46}, "principal_values_in_HSE06_MHz": [8.75, 5.36, 4.73], "axis_of_b_in_HSE06": "-0.30 0.80 0.52", "quadrupole_coupling_eQVzz/h_MHz": {"HSE06": -9.7, "DD-PBE0": -9.74, "r²SCAN": -9.94, "PBEsol": -9.66}, "η_in_HSE06": 0.52}, {"nucleus": "¹⁷O", "count": 1, "place_Å": "2.23 0.10 -0.66", "from_the_nearest_atom_with_the_most_spin_Å": 1.68, "neighbours": "1 Si at 1.68 Å and 2 Hf at 2.17 to 2.22 Å", "spin_on_each_atom": {"HSE06": 0.067, "DD-PBE0": 0.067, "r²SCAN": 0.065, "PBEsol": 0.066}, "spin_in_its_sphere_in_HSE06": {"s": 0.008, "p": 0.048}, "isotropic_a_MHz": {"HSE06": -68.5, "DD-PBE0": -68.1, "r²SCAN": -69.9, "PBEsol": -65.9}, "core's_part_of_a_in_HSE06_MHz": 7.55, "axial_b_MHz": {"HSE06": -10.8, "DD-PBE0": -10.8, "r²SCAN": -10.6, "PBEsol": -10.0}, "principal_values_in_HSE06_MHz": [-90.0, -58.2, -57.2], "axis_of_b_in_HSE06": "0.12 0.98 -0.14", "quadrupole_coupling_eQVzz/h_MHz": {"HSE06": 3.16, "DD-PBE0": 3.13, "r²SCAN": 2.99, "PBEsol": 2.9}, "η_in_HSE06": 0.98}, {"nucleus": "¹⁷O", "count": 1, "place_Å": "-0.23 -0.68 -0.74", "from_the_nearest_atom_with_the_most_spin_Å": 1.69, "neighbours": "1 Si at 1.69 Å, 1 Sc at 2.13 Å and 1 Hf at 2.17 Å", "spin_on_each_atom": {"HSE06": 0.053, "DD-PBE0": 0.053, "r²SCAN": 0.05, "PBEsol": 0.052}, "spin_in_its_sphere_in_HSE06": {"s": 0.005, "p": 0.037}, "isotropic_a_MHz": {"HSE06": -47.4, "DD-PBE0": -47.2, "r²SCAN": -48.6, "PBEsol": -44.4}, "core's_part_of_a_in_HSE06_MHz": 6.02, "axial_b_MHz": {"HSE06": -8.72, "DD-PBE0": -8.7, "r²SCAN": -8.44, "PBEsol": -8.02}, "principal_values_in_HSE06_MHz": [-64.9, -39.2, -38.3], "axis_of_b_in_HSE06": "0.76 -0.62 0.18", "quadrupole_coupling_eQVzz/h_MHz": {"HSE06": -3.04, "DD-PBE0": -3.03, "r²SCAN": -2.93, "PBEsol": -2.83}, "η_in_HSE06": 0.98}, {"nucleus": "¹⁷O", "count": 1, "place_Å": "2.96 -2.66 1.24", "from_the_nearest_atom_with_the_most_spin_Å": 2.65, "neighbours": "3 Hf at 2.08 to 2.14 Å", "spin_on_each_atom": {"HSE06": 0.05, "DD-PBE0": 0.05, "r²SCAN": 0.048, "PBEsol": 0.05}, "spin_in_its_sphere_in_HSE06": {"s": 0.005, "p": 0.021}, "isotropic_a_MHz": {"HSE06": -45.8, "DD-PBE0": -45.5, "r²SCAN": -48.8, "PBEsol": -43.0}, "core's_part_of_a_in_HSE06_MHz": 2.92, "axial_b_MHz": {"HSE06": -4.64, "DD-PBE0": -4.65, "r²SCAN": -4.57, "PBEsol": -4.39}, "principal_values_in_HSE06_MHz": [-55.1, -41.2, -41.1], "axis_of_b_in_HSE06": "0.62 -0.51 0.60", "quadrupole_coupling_eQVzz/h_MHz": {"HSE06": -1.34, "DD-PBE0": -1.32, "r²SCAN": -1.31, "PBEsol": -1.11}, "η_in_HSE06": 0.74}, {"nucleus": "¹⁷O", "count": 1, "place_Å": "0.92 -0.60 1.62", "from_the_nearest_atom_with_the_most_spin_Å": 1.7, "neighbours": "1 Si at 1.70 Å and 2 Hf at 2.09 to 2.24 Å", "spin_on_each_atom": {"HSE06": 0.04, "DD-PBE0": 0.04, "r²SCAN": 0.038, "PBEsol": 0.04}, "spin_in_its_sphere_in_HSE06": {"s": 0.004, "p": 0.028}, "isotropic_a_MHz": {"HSE06": -38.7, "DD-PBE0": -38.5, "r²SCAN": -38.8, "PBEsol": -36.7}, "core's_part_of_a_in_HSE06_MHz": 4.39, "axial_b_MHz": {"HSE06": -6.53, "DD-PBE0": -6.53, "r²SCAN": -6.31, "PBEsol": -6.11}, "principal_values_in_HSE06_MHz": [-51.8, -32.4, -32.0], "axis_of_b_in_HSE06": "-0.36 0.61 0.71", "quadrupole_coupling_eQVzz/h_MHz": {"HSE06": -3.57, "DD-PBE0": -3.55, "r²SCAN": -3.49, "PBEsol": -3.33}, "η_in_HSE06": 0.96}, {"nucleus": "¹⁷O", "count": 1, "place_Å": "0.16 -3.06 1.26", "from_the_nearest_atom_with_the_most_spin_Å": 2.58, "neighbours": "3 Hf at 2.07 to 2.18 Å", "spin_on_each_atom": {"HSE06": 0.034, "DD-PBE0": 0.034, "r²SCAN": 0.032, "PBEsol": 0.034}, "spin_in_its_sphere_in_HSE06": {"s": 0.003, "p": 0.014}, "isotropic_a_MHz": {"HSE06": -24.1, "DD-PBE0": -23.9, "r²SCAN": -26.0, "PBEsol": -21.8}, "core's_part_of_a_in_HSE06_MHz": 2.16, "axial_b_MHz": {"HSE06": -3.44, "DD-PBE0": -3.44, "r²SCAN": -3.35, "PBEsol": -3.08}, "principal_values_in_HSE06_MHz": [-30.9, -20.6, -20.6], "axis_of_b_in_HSE06": "-0.50 -0.52 0.70", "quadrupole_coupling_eQVzz/h_MHz": {"HSE06": 1.63, "DD-PBE0": 1.59, "r²SCAN": 1.51, "PBEsol": 1.31}, "η_in_HSE06": 0.84}, {"nucleus": "¹⁷⁷Hf", "count": 1, "place_Å": "1.81 1.09 2.48", "from_the_nearest_atom_with_the_most_spin_Å": 3.32, "neighbours": "7 O at 2.09 to 2.23 Å", "spin_on_each_atom": {"HSE06": 0.004, "DD-PBE0": 0.004, "r²SCAN": 0.005, "PBEsol": 0.006}, "spin_in_its_sphere_in_HSE06": {"d": 0.003}, "isotropic_a_MHz": {"HSE06": 7.66, "DD-PBE0": 7.92, "r²SCAN": 7.76, "PBEsol": 10.1}, "axial_b_MHz": {"HSE06": 0.61, "DD-PBE0": 0.62, "r²SCAN": 0.59, "PBEsol": 0.73}, "principal_values_in_HSE06_MHz": [8.87, 7.09, 7.01], "axis_of_b_in_HSE06": "0.71 0.70 0.04"}], "agreement_between_methods": {"about": "Each is against HSE06. The overlap is 1 − Σ|s − s′|/Σ(|s| + |s′|) over all atoms, and is 1 where their spins are the same. The counts and the mean are over the shells above that have a principal value of 5 MHz or more in HSE06, and the mean is of the changes' sizes, in the principal value whose axis lies nearest to that of HSE06's largest. DD-PBE0 has nearly HSE06's share of exact exchange in this host, so their agreement is little test.", "DD-PBE0": {"overlap_of_the_atoms'_spins": 1.0, "shells_with_the_same_sign_of_a": "8 of 8", "same_strongest_shell": true, "mean_change_in_the_largest_principal_value_percent": 1}, "r²SCAN": {"overlap_of_the_atoms'_spins": 0.99, "shells_with_the_same_sign_of_a": "8 of 8", "same_strongest_shell": true, "mean_change_in_the_largest_principal_value_percent": 3}, "PBEsol": {"overlap_of_the_atoms'_spins": 0.95, "shells_with_the_same_sign_of_a": "8 of 8", "same_strongest_shell": true, "mean_change_in_the_largest_principal_value_percent": 9}}, "host_crystal": {"space_group": "Pca2_1", "primitive_cell_Å": ["0.0000 5.0301 0.0000", "0.0000 0.0000 5.0588", "5.2461 0.0000 0.0000"], "supercell_matrix": [[-2, 1, -1], [1, -2, -1], [-1, -2, 1]], "nearest_image_Å": 12.4}, "run_times": ["a rough start in PBEsol or PBEsol+U, an HSE06 relaxation, and the couplings in HSE06 and then in the three other methods, in VASP (144 atoms): 7,802 s on 16 vCPUs (AMD EPYC)."]}